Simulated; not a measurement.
{"film": "amorphous In–Ga–Zn oxide (In:Ga:Zn = 4:2:3)", "defect": "an oxygen vacancy", "method": "Plane-wave PAW DFT in VASP 6.6.1, with the potentials In_d, Ga_d_GW, Zn, O and H, at 450 eV, in a periodic amorphous cell of about 72 metal atoms, made self-consistent at the one k-point (¼, ¼, ¼). Each run begins with a rough one in PBEsol, which in a charged cell gives a BRMIX warning, as it starts from neutral atoms. Every run is a single point at a structure that r²SCAN relaxed in our DFT code, in a cell that a learned potential had quenched. A defect's structure is a minimum from a search about one site. It needn't be the lowest there, nor its charge the stable one. The cell has one defect for about 100 O, and a uniform background cancels any charge. Its O are matched to the perfect film's by the least movement, which also names any vacant site, and a distance from the defect is from the nearest of that site and its H. r²SCAN and LAK are meta-GGAs, and HSE06 is a screened hybrid. A hyperfine coupling, as ESR or ENDOR sees it, is between the cell's one unpaired electron and a nucleus, with the atoms at rest, scalar relativity and no spin–orbit coupling. It has an isotropic (Fermi contact) part and a dipolar one, and its principal values include both. The core's polarisation is included for O, and left out for the metals. The nuclear g-factors are 5.586 for ¹H, −0.758 for ¹⁷O, 1.231 for ¹¹⁵In, 1.344 for ⁶⁹Ga and 0.350 for ⁶⁷Zn, from PySCF's table. An atom's spin is that within its own sphere, so the atoms' spins add up to less than one, and H's small sphere holds only about 37% of a neutral H atom's. The spread is the share of the atoms over which the spin lies, by the participation ratio of their spins' sizes. The pattern's standard deviation is that in field of all the ESR lines together, resolved splittings included, from the couplings of all the cell's In, Ga and H, taken as those isotopes, over all directions, at a g of 2 and in a much greater field. It isn't one line's width, and where one nucleus gives most of it, ESR may see separate lines. In, Ga and Zn count as bonded to O within 2.65, 2.35 and 2.5 Å, and to H within 2.45, 2.2 and 2.25, and H to O within 1.3.", "film's_making": "The film is modelled by 6 cubic, periodic and stoichiometric cells of 168 atoms, with no surface and no hydrogen of their own. A learned potential cooled each from a melt, at 10 K/ps from 1,900 to 700 K, at no pressure. 2 more of this film's cells were dropped for beginning to crystallise. r²SCAN relaxed the cells to zero pressure, though a cube keeps a shear stress of about 1 GPa, and aged them: it put a vacancy (neutral, and +2) or a proton at each O, or a hydride beside each metal atom, relaxed, undid that and relaxed again, and kept any form that was over 0.04 eV lower with no O–O or metal–metal bond. A wider search can still find lower ones. A sputtered or ALD film isn't made so, and its structure may differ.", "known_errors": "Such a form is almost never the stable one, and many sites have none. Of about 2,100, 99% lay over the mean of the two neighbouring charges in HSE06, and a neutral H atom by 1.7 to 3.2 eV. In eight small radicals in r²SCAN, each element's largest principal values were on average within 3% of those of PySCF with all electrons. In another, whose spin lies in a p orbital of O, r²SCAN's isotropic part there was 50% too large, and HSE06's 4%. At a Zn with spin in its d shell, the core's term that is left out can exceed the isotropic coupling. In six defects' cells in r²SCAN, four k-points moved the largest isotropic coupling by at most 3%, though in three the gap closed, so a larger cell, which wasn't tried, might not hold the electron so. LAK's and HSE06's values are at r²SCAN's structure, and would differ at their own. No second code has repeated a film.", "lab_check": "Against the largest principal values at ten nuclei, of interstitial Zn in ZnSe, H in CaF₂, muonium in MgO and the radicals ZnH, GaO and InO, HSE06's median miss was 5%, with eight within 30%, which passes our bars of 15% and three quarters. r²SCAN's was 5%, and LAK's 6%. But the only Ga and In among them, in GaO and InO, were 46 and 68% too small in HSE06, 30 and 44% in r²SCAN, and 10 and 12% in LAK. We found no measured coupling of a vacancy, or in a film.", "series": "Hyperfine couplings: oxygen vacancies in amorphous In–Ga–Zn oxide (In:Ga:Zn = 4:2:3)", "cell": {"name": "cell 4, site 80", "atoms_with_no_defect": "In32 Ga16 Zn24 O96", "side_Å": 12.96, "film's_density_g/cm³": 6.04}, "charge": "+1", "metals_about_the_vacant_site_in_the_perfect_film": "In3Zn", "atoms_within_4_Å_of_the_defect_or_described_below,_by_their_numbers_in_this_cell,_xyz_in_Å": "the vacant site: 0.00 0.00 0.00; Zn 64: 0.46 -0.13 1.97; In 28: -1.71 -1.05 -0.66; In 7: 1.61 -1.82 -0.83; O 128: 2.28 -0.83 0.96; O 149: -1.46 0.80 2.21; O 114: -0.31 -2.69 -0.67; O 138: 1.63 2.29 0.04; O 75: -1.51 1.55 -1.98; In 12: -0.23 2.90 -0.93; O 150: -3.20 0.29 -0.18; O 116: 1.72 -0.56 -2.68; O 127: -2.34 -1.81 1.41; O 163: 0.53 -1.79 3.03; Zn 60: -3.13 -0.03 1.78; O 112: 0.88 1.27 3.31; O 100: -0.44 3.44 1.14; In 30: 1.55 2.85 2.06; Zn 68: -2.08 2.71 1.78; Zn 69: 1.30 1.15 -3.48; In 26: -0.90 -4.88 0.32", "about_this_form": ["A wider search in r²SCAN has since found a lower form at this site and charge.", "In r²SCAN this form's highest filled level lies over the conduction edge or within 0.6 eV of it, so in a larger cell the band may take its electrons."], "electrons": "one more than O²⁻, OH⁻, H⁻ and H₂ need", "spin's_spread": {"r²SCAN": 0.084, "LAK": 0.071, "HSE06": 0.06}, "atom_with_the_most_spin_in_its_sphere": {"r²SCAN": "In 28", "LAK": "In 28", "HSE06": "In 28"}, "nuclei,_which_are_any_H_and_the_atoms_with_the_most_spin_or_contact_density": [{"nucleus": "¹¹⁵In of atom 28", "neighbours": "O at 2.06, 2.16, 2.18 and 2.29 Å; nearest metal Zn at 3.00 Å", "from_the_defect_Å": 2.11, "in_the_perfect_film": "O at 2.07, 2.12, 2.18, 2.19 and 2.29 Å; nearest metal Zn at 3.01 Å", "moved_from_there_Å": 0.01, "spin_in_s,_p_and_d": {"r²SCAN": "0.083 0.042 0.008", "LAK": "0.091 0.050 0.006", "HSE06": "0.102 0.044 0.010"}, "isotropic_coupling_MHz": {"r²SCAN": 2590, "LAK": 2679, "HSE06": 2928}, "principal_values_MHz": {"r²SCAN": [2544, 2547, 2678], "LAK": [2625, 2629, 2784], "HSE06": [2876, 2880, 3027]}}, {"nucleus": "¹⁷O of atom 114", "neighbours_(and_how_many_O_each_metal_has)": "In at 2.12 Å (5 O), In at 2.16 Å (4 O), In at 2.22 Å (6 O), In at 2.47 Å (6 O)", "from_the_defect_Å": 2.79, "in_the_perfect_film": "In at 2.19 Å (5 O), In at 2.21 Å (6 O), In at 2.21 Å (6 O), In at 2.28 Å (6 O)", "moved_from_there_Å": 0.1, "spin_in_s,_p_and_d": {"r²SCAN": "0.012 0.061 0.000", "LAK": "0.012 0.069 0.000", "HSE06": "0.014 0.064 0.000"}, "isotropic_coupling_MHz": {"r²SCAN": -110, "LAK": -114, "HSE06": -127}, "principal_values_MHz": {"r²SCAN": [-98, -99, -135], "LAK": [-101, -102, -138], "HSE06": [-113, -114, -154]}}, {"nucleus": "¹⁷O of atom 150", "neighbours_(and_how_many_O_each_metal_has)": "Zn at 1.99 Å (4 O), In at 2.06 Å (4 O), In at 2.18 Å (6 O), In at 2.18 Å (6 O)", "from_the_defect_Å": 3.22, "in_the_perfect_film": "Zn at 1.98 Å (4 O), In at 2.07 Å (5 O), In at 2.17 Å (6 O), In at 2.19 Å (6 O)", "moved_from_there_Å": 0.04, "spin_in_s,_p_and_d": {"r²SCAN": "0.004 0.034 0.000", "LAK": "0.004 0.037 0.000", "HSE06": "0.005 0.036 0.000"}, "isotropic_coupling_MHz": {"r²SCAN": -37.3, "LAK": -37.9, "HSE06": -42.4}, "principal_values_MHz": {"r²SCAN": [-30.3, -30.6, -50.8], "LAK": [-30.9, -31.2, -51.7], "HSE06": [-34.9, -35.0, -57.2]}}, {"nucleus": "⁶⁷Zn of atom 64", "neighbours": "O at 1.97, 1.98, 2.15 and 2.20 Å; nearest metal In at 3.06 Å", "from_the_defect_Å": 2.03, "in_the_perfect_film": "O at 1.94, 2.00, 2.02 and 2.14 Å; nearest metal In at 3.04 Å", "moved_from_there_Å": 0.21, "spin_in_s,_p_and_d": {"r²SCAN": "0.017 0.010 0.002", "LAK": "0.016 0.010 0.004", "HSE06": "0.018 0.011 0.002"}, "isotropic_coupling_MHz": {"r²SCAN": 79.9, "LAK": 73.4, "HSE06": 78.0}, "principal_values_MHz": {"r²SCAN": [77.5, 78.4, 83.8], "LAK": [70.6, 71.7, 78.0], "HSE06": [75.6, 76.4, 82.1]}}, {"nucleus": "¹¹⁵In of atom 26", "neighbours": "O at 2.12, 2.19, 2.19, 2.23, 2.24 and 2.47 Å; nearest metal Zn at 3.09 Å", "from_the_defect_Å": 4.97, "in_the_perfect_film": "O at 2.13, 2.21, 2.22, 2.28, 2.28 and 2.30 Å; nearest metal Zn at 3.09 Å", "moved_from_there_Å": 0.12, "spin_in_s,_p_and_d": {"r²SCAN": "0.008 0.004 0.001", "LAK": "0.007 0.004 0.001", "HSE06": "0.008 0.004 0.001"}, "isotropic_coupling_MHz": {"r²SCAN": 233, "LAK": 189, "HSE06": 221}, "principal_values_MHz": {"r²SCAN": [228, 229, 242], "LAK": [184, 185, 199], "HSE06": [216, 216, 231]}}, {"nucleus": "¹¹⁵In of atom 7", "neighbours": "O at 2.12, 2.12, 2.15, 2.17 and 2.24 Å; nearest metal In at 2.98 Å", "from_the_defect_Å": 2.57, "in_the_perfect_film": "O at 2.13, 2.16, 2.17, 2.21, 2.24 and 2.28 Å; nearest metal In at 3.11 Å", "moved_from_there_Å": 0.3, "spin_in_s,_p_and_d": {"r²SCAN": "0.008 0.003 0.001", "LAK": "0.007 0.001 0.001", "HSE06": "0.011 0.004 0.001"}, "isotropic_coupling_MHz": {"r²SCAN": 266, "LAK": 211, "HSE06": 297}, "principal_values_MHz": {"r²SCAN": [260, 261, 277], "LAK": [205, 205, 224], "HSE06": [290, 291, 311]}}], "ESR_pattern's_standard_deviation_mT": {"whole": {"r²SCAN": 270.4, "LAK": 277.8, "HSE06": 304.3}, "without_the_nucleus_that_adds_most": {"r²SCAN": 49.6, "LAK": 39.4, "HSE06": 48.1}}, "run_times": ["r²SCAN single point with spin, and hyperfine couplings, in VASP (167 atoms): 1,797 s on 16 vCPUs (AMD EPYC).", "LAK single point with spin, and hyperfine couplings, in VASP (167 atoms): 2,621 s on 16 vCPUs (Intel Xeon).", "HSE06 single point with spin, and hyperfine couplings, in VASP (167 atoms): 4,207 s on 32 vCPUs (AMD EPYC)."]}